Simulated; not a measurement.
{"formula": "TaAsO4", "space_group": "Pnna", "property": "refractive index and optical absorption", "method": {"name": "r²SCAN by independent particles, moved to HSE06's gap, without excitons, local fields, phonons or spin–orbit coupling", "program": "dft", "known_error": "In our tests on 54 crystals with direct gaps over 1.2 eV, it missed the refractive index measured below the gap by 3% on average, while Abbe numbers were about a quarter too high, and absorption near the edge was often only half the measured."}, "notes": ["The onsets share the error of HSE06's gap. In our tests on 35 oxides of early transition metals to which it gave over 4 eV, HSE06's gap was always wider than the measured one, mostly an edge of absorption, by 1.0 eV on average.", "The remaining notes are on the crystal's structure and ground state.", "In a wide-gap oxide of Ti, V, Nb, Ta, Mo or W, the gap in r²SCAN is typically 0 to 15% below the measured edge of absorption, by our tests."], "values": {"refractive_index_at_long_wavelengths": 2.15, "electronic_permittivity": 4.62, "refractive_index_at_589_nm": 2.21, "refractive_index_at_589_nm_by_polarisation": {"along a": 2.33, "along b": 2.13, "along c": 2.17}, "birefringence_at_long_wavelengths": 0.175, "birefringence_at_589_nm": 0.192, "abbe_number": 25, "onset_of_direct_absorption_at_1_per_μm_eV": 4.63, "onset_above_band_gap_eV": 0.35, "onset_of_direct_absorption_at_10_per_μm_eV": 5.04, "direct_absorption_at_589_nm_per_μm": 0, "efficiency_of_an_ideal_solar_cell_0.5_μm_thick_by_direct_absorption_percent": 0.0}, "structure": {"cell": {"a": 5.454, "b": 11.711, "c": 5.003}, "sites": [["Ta", "4d", 0.1267, 0.25, 0.25], ["As", "4c", 0.25, 0, 0.6511], ["O", "8e", 0.088, 0.0899, 0.4153], ["O", "8e", 0.1463, 0.6999, 0.5077]], "relaxed_in": "r²SCAN", "starting_structure": "a calculated one from the Materials Project"}, "ground_state": {"method": "r²SCAN", "program": "dft", "energy_above_hull_meV_per_atom": 52, "magnetic_order": "none"}, "notes_on_the_results": {"notes": ["Every transition is moved up by 1.01 eV, which makes the least direct gap 4.37 eV, as in HSE06. The band gap in HSE06 is 4.27 eV, and without phonons nothing is absorbed between the two.", "The transition across r²SCAN's least direct gap, at Γ, is weak: its Kane energy 2|p|²/m is 0.10 eV, as a mean over polarisations (0.00 along a, 0.30 along b and 0.00 along c). That is summed over the 2 transitions within about 0.03 eV of the lowest. The first transition at that point whose mean Kane energy is 1 eV or more lies 0.63 eV higher.", "Some polarisation reaches 1 per μm at 4.53 eV, and at 4.83 eV all of them do, a spread of 0.30 eV. By axis, it is first reached at 4.72 eV along a, 4.53 eV along b and 4.83 eV along c.", "Up to 11 eV, the mean ε₂, smoothed by 0.1 eV, has a peak of 7.9 at 6.4 eV.", "The remaining notes are on the crystal's structure and ground state.", "Another structure of this formula, one built by analogy with a form of BiTaO₄, in space group P-1, lies 28 meV per atom below the crystal."]}, "run_times": {"this_property": ["HSE06 single point with band energies (24 atoms, 18 k-points, bands at 5 k-points): 18 s on 16 vCPUs (AMD EPYC).", "r²SCAN single point with independent-particle optics (24 atoms, 60 k-points, 30-point k-mesh for the optics, 194 bands, k·p interpolation between the k-points): 1.7 min on 4 vCPUs (AMD EPYC).", "r²SCAN single point with independent-particle optics (24 atoms, 60 k-points, 1 k-point for the optics, 58 empty bands): 25 s on 4 vCPUs (AMD EPYC).", "Together these used 13 vCPU-minutes."]}}